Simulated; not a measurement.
{"formula": "LaMg5Pt2", "space_group": "Immm", "property": "electric field gradients and quadrupole couplings", "method": {"name": "r²SCAN", "program": "dft", "known_error": "These runs use's own PAW data, which differ from the ground state's."}, "notes": ["The gradients are for atoms at rest. Vzz is the tensor's principal value of largest size. A coupling is the size of eQVzz/h, for the isotope's tabulated quadrupole moment Q (Stone, IAEA, INDC(NDS)-0833, 2021). A site's number counts its element's sites in the structure's order.", "Spin–orbit coupling is left out, which can move the gradients at and beside Pt. In our tests it moved some heavy elements' by next to nothing, and Bi's in Bi₂Se₃ by over half.", "We haven't compared a gradient at Pt with measurement, so the known error doesn't cover it."], "caution": "Some of these results are doubtful; see the notes after them.", "values": {"sites": {"La": {"Vzz_1e21_V_per_m2": 16.5, "asymmetry": 0.09, "isotope": "139La", "quadrupole_coupling_size_MHz": 82.3, "highest_NQR_line_MHz": 17.6}, "Mg1": {"Vzz_1e21_V_per_m2": -2.42, "asymmetry": 0.08, "isotope": "25Mg", "quadrupole_coupling_size_MHz": 11.6, "highest_NQR_line_MHz": 3.48}, "Mg2": {"Vzz_1e21_V_per_m2": -1.35, "asymmetry": 0.92, "isotope": "25Mg", "quadrupole_coupling_size_MHz": 6.51, "highest_NQR_line_MHz": 1.75}, "Pt": {"Vzz_1e21_V_per_m2": -9.03, "asymmetry": 0.1, "Vzz_axis": "along b"}}}, "structure": {"cell": {"a": 4.227, "b": 8.253, "c": 9.994}, "sites": [["La", "2a", 0, 0, 0], ["Mg", "2d", 0.5, 0, 0.5], ["Mg", "8l", 0, 0.1823, 0.3348], ["Pt", "4j", 0.5, 0, 0.2325]], "relaxed_in": "r²SCAN", "starting_structure": "a calculated one from the Alexandria database"}, "ground_state": {"method": "r²SCAN", "program": "dft", "energy_above_hull_meV_per_atom": 13, "magnetic_order": "none"}, "notes_on_the_results": {"notes": ["By Löwdin's projections in the DFT code, Pt's d orbitals hold 9.40 electrons, and dxy + dx²−y² − (dxz + dyz)/2 − dz² is −0.04, with z along the axis of Vzz. These counts move charge from anions to cations, so they compare only between sites with like neighbours, and to about 0.03 electron. A positive imbalance makes Vzz more positive, but uneven p orbitals, which aren't counted, often outweigh it.", "The gradient at Pt is what is left of large parts that cancel.", "At La, Mg1 and Mg2, a coarser mesh of k-points may change the gradient by up to a quarter, or by 0.04 × 10²¹ V/m² where it is small.", "Where the asymmetry is near 1, Vzz's sign and axis say little."]}, "run_times": {"this_property": ["r²SCAN single point with electric field gradients (8 atoms, 2,400 k-points): 83 s on 4 vCPUs (Intel Xeon).", "r²SCAN single point with electric field gradients on a coarser k-mesh as a check (8 atoms, 1,152 k-points): 81 s on 4 vCPUs (Intel Xeon).", "r²SCAN single point (8 atoms, 540 k-points): 26 s on 4 vCPUs (AMD EPYC).", "Together these used 13 vCPU-minutes."]}}